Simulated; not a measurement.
{"formula": "CsI3", "space_group": "Pnma", "property": "orbital make-up of the electronic states", "method": {"name": "r²SCAN+rVV10, with Löwdin's projections of the states", "program": "our DFT code", "known_error": "In our tests on 61 crystals, our DFT code and VASP agreed within 0.05 eV on a centre and 1 point on a share nine times in ten, but another choice of orbitals often changes a share by 10 to 60% of itself, and typically moves a centre by 0.1 eV, or by 0.3 for an early metal's d and 0.7 for a metal's p."}, "notes": ["Our DFT code projects the states on free atoms' orbitals, made orthogonal by Löwdin's method, and our own script averages over energy, so counts and shares are approximate.", "A shell's centre is the mean energy of the middle 80% of its filled states, over all its element's atoms, and its marks are the means around their 10% and 90% points. Its count includes its share of the bonds, so a formally empty shell has one too.", "Energies are from the valence-band top, and states are counted down to −17 eV. A shell may have gaps between its marks, so its centre is a mean and needn't be a level. Weight in a distant band can pull a mark far out, and the centre too.", "The shares of the highest filled and the lowest empty state are means over any states that are degenerate with them. Those within 0.3 eV can differ, since a flatter band nearby can outweigh that state.", "The rest of the states lies in shells that aren't named, such as most elements' outer s, or in no orbital, as between the atoms. Most metals' empty p shells aren't projected on, so their neighbours' counts and shares take in part of that weight.", "The empty d shell of Cs isn't projected on, so the other atoms' shares take in part of that weight.", "These states are calculated without spin–orbit coupling, which would split Cs 5p and I 5p.", "The remaining notes are on the crystal's structure and ground state.", "The gap of a halide in r²SCAN+rVV10 is typically 25 to 35% too narrow, by our tests.", "With spin–orbit coupling a gap in r²SCAN+rVV10 is usually too narrow, so it needn't be nearer the real one than the gap without."], "values": {"filled_shells": {"Cs 5p": {"electrons_per_atom": 6.0, "centre_eV": -7.25, "lower_mark_eV": -7.3, "upper_mark_eV": -7.2}, "I 5p": {"electrons_per_atom": 5.2, "centre_eV": -1.36, "lower_mark_eV": -3.5, "upper_mark_eV": -0.3}}, "shares_within_0.3_eV_of_the_valence_band_top_percent": {"I 5p": 99, "the rest": 1}, "shares_within_0.3_eV_of_the_conduction_band_bottom_percent": {"I 5p": 94, "the rest": 6}, "shares_of_the_highest_filled_state_percent": {"I 5p": 99, "the rest": 1}, "shares_of_the_lowest_empty_state_percent": {"I 5p": 92, "the rest": 8}}, "structure": {"cell": {"a": 10.94, "b": 6.756, "c": 10.054}, "sites": [["Cs", "4c", 0.1724, 0.25, 0.0316], ["I", "4c", 0.1246, 0.25, 0.5486], ["I", "4c", 0.3368, 0.25, 0.3562], ["I", "4c", 0.4274, 0.25, 0.7613]], "relaxed_in": "r²SCAN+rVV10", "starting_structure": "a measured one from the Crystallography Open Database"}, "ground_state": {"method": "r²SCAN+rVV10", "program": "our DFT code", "energy_above_hull_meV_per_atom": 0, "magnetic_order": "none"}, "notes_on_the_results": {"notes": ["The highest energy at which Cs 5p holds most of the states is −7.11 eV, and the next band begins 3.10 eV above that."]}, "run_times": {"this_property": ["Our DFT code, r²SCAN+rVV10 single point with density of states (16 atoms, 36 k-points, 240-point k-mesh for the density of states): 44 s on 16 vCPUs (AMD EPYC)."]}}